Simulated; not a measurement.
{"formula": "Pd5InSe", "space_group": "P4/mmm", "property": "surface energy and work function", "of": {"face": "(1 0 1)", "termination": "half a plane of Pd, with Pd at 0.78 Å and Pd at 0.98 Å beneath it as cut"}, "method": {"name": "r²SCAN on a slab", "program": "dft", "known_error": "In our r²SCAN tests, work functions were 0.2 eV too low on average and up to 0.7 (37 faces of 16 crystals), and five elements' mean surface energies within 21% of measurement; compounds' are untested."}, "notes": ["The surface stress is rough: in our test on one face of a metal, it went from 0.8 to 1.9 N/m with the mesh and the thickness.", "The cut leaves half of one plane on each side, and a face that ends in a whole plane can have very different values.", "The cut breaks 27.3 Pd–Pd (2.82 to 3.13 Å), 12.1 Pd–In (2.82 to 2.86 Å) and 6.1 Pd–Se (2.56 Å) bonds per nm², for the two new faces together.", "The slab is bare and stoichiometric. A learned potential (PET-OMat) chose its cut and starting positions, from which r²SCAN relaxed it. A reconstruction may have been missed, and no other thickness was tried."], "caution": "Some of these results are doubtful; see the notes after them.", "values": {"surface_energy_J_per_m2": 1.09, "work_function_eV": 4.56, "tensile_surface_stress_averaged_over_directions_N_per_m": 1.3, "outer_atoms_move_out_from_slab_middle_A": {"Pd": -0.36}}, "structure": {"cell": {"a": 4.048, "c": 7.064}, "sites": [["Pd", "1a", 0, 0, 0], ["Pd", "4i", 0, 0.5, 0.2788], ["In", "1c", 0.5, 0.5, 0], ["Se", "1b", 0, 0, 0.5]], "relaxed_in": "r²SCAN", "starting_structure": "a calculated one from the Materials Project", "slab": {"atoms": 56, "thickness_A": 14.0, "surface_cell": {"a": 8.1, "b": 8.14, "gamma": 90.0}}}, "ground_state": {"method": "r²SCAN", "program": "dft", "energy_above_hull_meV_per_atom": 1, "magnetic_order": "none"}, "notes_on_the_results": {"notes": ["Relaxing moves Se atoms by up to 1.4 Å, so the values are of a face that has rearranged, and may no longer end as it was cut.", "Another cut of this face gives 1.14 J/m², as the mean of its two sides."]}, "run_times": {"this_property": ["The learned potential PET-OMat, first guess at the structure, which DFT may not use (7 atoms): 12 s on 4 vCPUs (AMD EPYC).", "The learned potential PET-OMat, screening and relaxations of candidate slabs, 3 runs (at most 112 atoms): from 40 s (1 face) to 4.7 min (13 faces) on 16 vCPUs (AMD EPYC), summing to 6.1 min.", "r²SCAN relaxation in a fixed cell, 5 runs (cell with vacuum): from 33 s (28 atoms, 49 k-points, 5 steps) to 3.2 min (56 atoms, 25 k-points, 10 steps) on 16 vCPUs (AMD EPYC), summing to 8.0 min.", "r²SCAN single point, 8 runs: from 10 s (14 atoms, 10×10×10 k-mesh) to 1.9 min (28 atoms, 98 k-points, cell with vacuum) on 16 vCPUs (AMD EPYC), summing to 7.3 min.", "r²SCAN single point, 2 runs (7 atoms): 42 s (1,904 k-points) and 60 s (1,862 k-points) on 4 vCPUs (AMD EPYC).", "Together these used 5.8 vCPU-hours.", "These runs were for 5 cuts of its faces together."]}}